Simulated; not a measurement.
{"formula": "Cs2GaBr5", "space_group": "I4mm", "property": "relaxed structure and formation energy", "method": {"name": "r²SCAN+rVV10", "program": "dft"}, "notes": ["A learned potential took the relaxation's first steps, and DFT finished it. No distortion of lower symmetry was looked for, except any that an order of spins or orbitals brings, so the crystal may be unstable against one.", "The hull is built from a list of measured and predicted phases of these elements, in the same method. Most of those were relaxed by a learned potential and then loosely by DFT, which in a few left the potential's cell as it was.", "A label such as Br1 counts that element's sites, in the structure's order.", "The formation energy is relative to bcc Cs, α-Ga and solid Br₂.", "Our list of phases has no other structure of this formula, so none was compared.", "The gap of a halide in r²SCAN+rVV10 is typically 25 to 35% too narrow, by our tests."], "values": {"formation_energy_eV_per_atom": -1.525, "energy_above_hull_meV_per_atom": 52, "cohesive_energy_eV_per_atom": 3.02, "band_gap_eV": 2.73, "gap_is_direct": true, "least_direct_gap_eV": 2.73, "density_g_per_cm3": 4.02, "volume_Å3_per_atom": 37.95, "magnetic_order": "none", "dimensions_of_bonding": 3, "is_polar": true, "nearest_neighbours_Å": {"Ga–Br": 2.36, "Cs–Br": 3.72}, "neighbours": {"Cs": "10 Br (4 at 3.72, 4 at 3.76 and 2 at 3.89 Å)", "Ga": "5 Br (1 at 2.36 and 4 at 2.50 Å) [GaBr₅ square pyramid]", "Br1": "1 Ga at 2.36 Å and 4 Cs at 3.89 Å", "Br2": "1 Ga at 2.50 Å and 4 Cs (2 at 3.72 and 2 at 3.76 Å)"}, "lowest_mixture_of_other_formulas": [{"formula": "CsGaBr4", "space_group": "P2_1/c", "share_of_atoms": 0.75, "formation_energy_eV_per_atom": -1.416, "structure_is_by_analogy": true}, {"formula": "CsBr", "space_group": "Pm-3m", "share_of_atoms": 0.25, "formation_energy_eV_per_atom": -2.06, "structure_is_from": "the Materials Project"}], "energy_above_that_mixture_meV_per_atom": 52}, "structure": {"cell": {"a": 7.745, "c": 10.122}, "sites": [["Cs", "4b", 0, 0.5, 0], ["Ga", "2a", 0, 0, 0.2018], ["Br", "2a", 0, 0, 0.9684], ["Br", "8c", 0.2233, 0.2233, 0.2534]], "relaxed_in": "r²SCAN+rVV10", "before_relaxation": {"source": "a calculated one from the Alexandria database", "space_group": "I4mm", "cell": {"a": 8.098, "c": 10.318}, "sites": [["Cs", "4b", 0, 0.5, 0], ["Ga", "2a", 0, 0, 0.2027], ["Br", "2a", 0, 0, 0.9708], ["Br", "8c", 0.2161, 0.2161, 0.2553]]}}, "notes_on_the_results": {"notes": ["No moments survive from a start with parallel spins.", "The band gap is direct, at Γ."], "on_the_method": {"known_error": "On compounds with a large volume per atom in our tests, it missed measured formation enthalpies by 0.06 eV per atom and volumes by 1.7% on average. Its competing phases and elements may have used any of our builds. Put on one zero, their energies agreed within 0.13 meV per atom in nine of ten, but about one magnetic run in fifty ended in another state."}}, "run_times": {"relaxation_and_ground_state": ["The learned potential PET-MAD, first guess at the structure, which DFT may not use (8 atoms): 9 s on 4 vCPUs (Intel Xeon).", "r²SCAN+rVV10 single point (8 atoms, 3×3×3 k-mesh, spin-polarised): 16 s on 4 vCPUs (Intel Xeon).", "r²SCAN+rVV10 relaxation (8 atoms, 3×3×3 k-mesh, 7 steps): 22 s on 4 vCPUs (Intel Xeon).", "r²SCAN+rVV10 relaxation (8 atoms, 5×5×5 k-mesh, 4 steps): 14 s on 16 vCPUs (Intel Xeon).", "r²SCAN+rVV10 single point with band energies, 2 runs (8 atoms, 3×3×3 k-mesh): 9 s (bands at 3 k-points) and 16 s (bands at 37 k-points) on 4 vCPUs (Intel Xeon).", "Together these used 8.5 vCPU-minutes."]}}